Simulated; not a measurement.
{"formula": "AgAuIn2Se4", "space_group": "I-42m", "property": "orbital make-up of the electronic states", "method": {"name": "r²SCAN+rVV10, with Löwdin's projections of the states", "program": "our DFT code", "known_error": "In our tests on 61 crystals, our DFT code and VASP agreed within 0.05 eV on a centre and 1 point on a share nine times in ten, but another choice of orbitals often changes a share by 10 to 60% of itself, and typically moves a centre by 0.1 eV, or by 0.3 for an early metal's d and 0.7 for a metal's p."}, "notes": ["Our DFT code projects the states on free atoms' orbitals, made orthogonal by Löwdin's method, and our own script averages over energy, so counts and shares are approximate.", "A shell's centre is the mean energy of the middle 80% of its filled states, over all its element's atoms, and its marks are the means around their 10% and 90% points. Its count includes its share of the bonds, so a formally empty shell has one too.", "Energies are from the Fermi level, and states are counted down to −12 eV, or −17 for In 5s, In 5p and Se 4p. A shell may have gaps between its marks, so its centre is a mean and needn't be a level. Weight in a distant band can pull a mark far out, and the centre too.", "Densities of states are of both spins, and are converged to about 5%, except beside narrow peaks and in dips. Those at the Fermi level are averaged over about 0.1 eV, so beside a steep edge they take in its tail.", "The rest of the states lies in shells that aren't named, such as most elements' outer s, or in no orbital, as between the atoms. Most metals' empty p shells aren't projected on, so their neighbours' counts and shares take in part of that weight.", "These states are calculated without spin–orbit coupling, which would split Au 5d, In 5p and Se 4p.", "The remaining notes are on the crystal's structure and ground state.", "r²SCAN+rVV10 puts Cu's and Ag's filled d levels too high, so such a compound's gap is typically 0.6 to 1.1 eV too narrow, and can close."], "structure": {"cell": {"a": 5.95, "c": 12.369}, "sites": [["Ag", "2a", 0, 0, 0], ["Au", "2b", 0, 0, 0.5], ["In", "4d", 0, 0.5, 0.25], ["Se", "8i", 0.2481, 0.2481, 0.3755]], "relaxed_in": "r²SCAN+rVV10", "starting_structure": "a calculated one from the Alexandria database"}, "values": {"filled_shells": {"Ag 4d": {"electrons_per_atom": 9.8, "centre_eV": -3.62, "lower_mark_eV": -4.7, "upper_mark_eV": -1.8}, "Au 5d": {"electrons_per_atom": 9.7, "centre_eV": -3.25, "lower_mark_eV": -4.7, "upper_mark_eV": -1.1}, "In 5s": {"electrons_per_atom": 1.0, "centre_eV": -6.56, "lower_mark_eV": -12.6, "upper_mark_eV": -3.1}, "In 5p": {"electrons_per_atom": 1.5, "centre_eV": null, "lower_mark_eV": null, "upper_mark_eV": -1.9}, "Se 4p": {"electrons_per_atom": 4.6, "centre_eV": -3.38, "lower_mark_eV": -5.8, "upper_mark_eV": -0.8}}, "states_at_the_fermi_level_per_eV_per_atom": 0.007, "mean_states_per_eV_per_atom_in_ranges_from_the_fermi_level": {"−1.5 to 0 eV": 0.49, "−0.3 to 0 eV": 0.14, "0 to 0.3 eV": 0.002, "0 to 1.5 eV": 0.08}, "shares_at_the_fermi_level_percent": {"Se 4p": 68, "Au 5d": 19, "Ag 4d": 10, "In 5p": 1, "the rest": 2}, "states_at_the_fermi_level_per_eV_per_atom_of_its_element": {"Ag 4d": 0.006, "Au 5d": 0.01, "In 5s": 0.0, "In 5p": 0.0, "Se 4p": 0.009}}, "ground_state": {"method": "r²SCAN+rVV10", "program": "our DFT code", "energy_above_hull_meV_per_atom": 68, "magnetic_order": "none"}, "notes_on_the_results": {"notes": ["Part of In 5p lies far down, among the s bands, which pull its lower mark down to −13.5 eV, and can pull its centre too, which comes out at −5.80 eV, so neither is given as a value.", "Within 1.5 eV of the Fermi level the density of states, per eV and atom and averaged over about 0.1 eV, is highest (0.77) at −0.50 eV. Within 1.5 eV of the Fermi level it is lowest (0.003) at +0.15 eV."]}, "run_times": {"this_property": ["Our DFT code, r²SCAN+rVV10 single point with density of states (8 atoms, 7×7×7 k-mesh, 12×12×12 k-mesh for the density of states): 37 s on 16 vCPUs (AMD EPYC)."]}}